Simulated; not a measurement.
{"formula": "Ti3Rh2Zn", "space_group": "P-3m1", "property": "orbital make-up of the electronic states", "method": {"name": "r²SCAN, with Löwdin's projections of the states", "program": "our DFT code", "known_error": "In our tests on 61 crystals, our DFT code and VASP agreed within 0.05 eV on a centre and 1 point on a share nine times in ten, but another choice of orbitals often changes a share by 10 to 60% of itself, and typically moves a centre by 0.1 eV, or by 0.3 for an early metal's d and 0.7 for a metal's p."}, "notes": ["Our DFT code projects the states on free atoms' orbitals, made orthogonal by Löwdin's method, and our own script averages over energy, so counts and shares are approximate.", "A shell's centre is the mean energy of the middle 80% of its filled states, over all its element's atoms, and its marks are the means around their 10% and 90% points. Its count includes its share of the bonds, so a formally empty shell has one too.", "In our tests against measurement (in arXiv:1505.05245 and arXiv:2007.11150), r²SCAN put the d states of Zn and Cd 1.6 to 3.2 eV too high.", "Energies are from the Fermi level, and states are counted down to −12 eV, or −17 for Ti 3d and Zn 3d. A shell may have gaps between its marks, so its centre is a mean and needn't be a level. Weight in a distant band can pull a mark far out, and the centre too.", "Densities of states are of both spins, and are converged to about 5%, except beside narrow peaks and in dips. Those at the Fermi level are averaged over about 0.1 eV, so beside a steep edge they take in its tail.", "The rest of the states lies in shells that aren't named, such as most elements' outer s, or in no orbital, as between the atoms. Most metals' empty p shells aren't projected on, so their neighbours' counts and shares take in part of that weight."], "structure": {"cell": {"a": 4.351, "c": 5.532}, "sites": [["Ti", "1a", 0, 0, 0], ["Ti", "2d", "1/3", "2/3", 0.3152], ["Rh", "2d", "1/3", "2/3", 0.7821], ["Zn", "1b", 0, 0, 0.5]], "relaxed_in": "r²SCAN", "starting_structure": "a calculated one from the Alexandria database"}, "values": {"filled_shells": {"Ti 3d": {"electrons_per_atom": 2.9, "centre_eV": -2.13, "lower_mark_eV": -4.5, "upper_mark_eV": -0.3}, "Rh 4d": {"electrons_per_atom": 8.3, "centre_eV": -3.35, "lower_mark_eV": -4.4, "upper_mark_eV": -1.9}, "Zn 3d": {"electrons_per_atom": 9.9, "centre_eV": -7.52, "lower_mark_eV": -7.6, "upper_mark_eV": -7.4}}, "states_at_the_fermi_level_per_eV_per_atom": 0.79, "mean_states_per_eV_per_atom_in_ranges_from_the_fermi_level": {"−1.5 to 0 eV": 0.66, "−0.3 to 0 eV": 0.74, "0 to 0.3 eV": 1.03, "0 to 1.5 eV": 1.25}, "shares_at_the_fermi_level_percent": {"Ti 3d": 63, "Rh 4d": 18, "the rest": 19}, "states_at_the_fermi_level_per_eV_per_atom_of_its_element": {"Ti 3d": 0.99, "Rh 4d": 0.42, "Zn 3d": 0.014}}, "ground_state": {"method": "r²SCAN", "program": "our DFT code", "energy_above_hull_meV_per_atom": 86, "magnetic_order": "none"}, "notes_on_the_results": {"notes": ["Within 1.5 eV of the Fermi level the density of states, per eV and atom and averaged over about 0.1 eV, is highest (1.79) at +1.30 eV. Within 1.5 eV of the Fermi level it is lowest (0.33) at −1.45 eV."]}, "run_times": {"this_property": ["Our DFT code, r²SCAN single point with density of states (6 atoms, 700 k-points, 3,468-point k-mesh for the density of states): 7 s on 16 vCPUs (AMD EPYC)."]}}